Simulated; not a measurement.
{"formula": "ScRhZn4", "space_group": "F-43m", "property": "elastic stiffness", "method": {"name": "r²SCAN, from the stresses under strains of about 1% with the atoms relaxed, at 0 K", "program": "dft", "known_error": "In our tests of r²SCAN on semiconductors and insulators without moments, the bulk modulus was typically 6% from the measured one (167 crystals), and the shear modulus 4%, mostly too high (57)."}, "notes": ["The constants are the independent ones, in Voigt's notation.", "The first three moduli are a polycrystal's, as Hill's means of Reuss's and Voigt's bounds, and they give the sound speeds and the Debye temperature. The hydrostatic bulk modulus is a single crystal's, in the limit of zero pressure. The minimum conductivity is Cahill's estimate of what vibrations alone would carry in the same solid fully disordered, at high temperature, and isn't the crystal's.", "An elastically stable crystal can still have unstable vibrations.", "The remaining notes are on the crystal's structure and ground state.", "In an intermetallic compound, boride, carbide or silicide of a transition metal, the gap in r²SCAN can be too wide as well as too narrow."], "values": {"bulk_modulus_GPa": 133, "shear_modulus_GPa": 85.1, "young_modulus_GPa": 211, "poisson_ratio": 0.24, "elastically_stable": true, "elastic_constants_GPa": {"C11": 252, "C12": 73.8, "C44": 82.5}, "density_g_per_cm3": 7.9, "hydrostatic_bulk_modulus_GPa": 133, "bulk_modulus_bounds_GPa": [133, 133], "shear_modulus_bounds_GPa": [85.1, 85.2], "universal_anisotropy_index": 0.0, "bulk_over_shear_modulus": 1.56, "young_moduli_along_x_y_z_GPa": [219, 219, 219], "linear_compressibilities_along_x_y_z_per_TPa": [2.5, 2.5, 2.5], "longitudinal_sound_speed_km_per_s": 5.59, "transverse_sound_speed_km_per_s": 3.28, "mean_sound_speed_km_per_s": 3.64, "debye_temperature_K": 446, "minimum_lattice_thermal_conductivity_W_per_m_K": 1.1}, "structure": {"cell": {"a": 7.007}, "sites": [["Sc", "4a", 0, 0, 0], ["Rh", "4c", 0.25, 0.25, 0.25], ["Zn", "16e", 0.6243, 0.6243, 0.6243]], "relaxed_in": "r²SCAN", "starting_structure": "a calculated one from the Alexandria database"}, "ground_state": {"method": "r²SCAN", "program": "dft", "energy_above_hull_meV_per_atom": 0, "magnetic_order": "none"}, "run_times": {"this_property": ["r²SCAN relaxation in a fixed cell for the elastic constants, 2 runs (6 atoms, 9×9×9 k-mesh, 3 steps): 11 to 12 s each on 16 vCPUs (AMD EPYC)."]}}